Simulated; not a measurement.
{"formula": "SrNiGa4", "space_group": "Cmcm", "property": "plasma frequency and Fermi velocity", "method": {"name": "r²SCAN", "program": "The DFT code and BoltzTraP2 26.3.1", "known_error": "In our tests on 28 metals, its plasma frequencies missed the measured ones by 13% in the median and were mostly too high, most of all in the magnets Fe and FeSn, at 1.7 and 2.6 times the measured."}, "notes": ["BoltzTraP2 interpolated the bands from 436 irreducible k-points. The sums over the Fermi surface are at 300 K, without spin–orbit coupling. The plasma frequency is Drude's, unscreened. All electrons are taken to have one mean free path λ, which isn't calculated. Correlations that make electrons heavier are left out."], "structure": {"cell": {"a": 4.163, "b": 16.002, "c": 6.632}, "sites": [["Sr", "4c", 0, 0.3825, 0.25], ["Ni", "4c", 0, 0.7229, 0.25], ["Ga", "4a", 0, 0, 0], ["Ga", "4c", 0, 0.5767, 0.25], ["Ga", "8f", 0, 0.1926, 0.0553]], "relaxed_in": "r²SCAN", "starting_structure": "a calculated one from the Alexandria database"}, "values": {"plasma_frequency_eV": 5.09, "rms_fermi_velocity_1e5_m_per_s": 7.38, "resistivity_times_mean_free_path_1e-16_ohm_m2": 15.1, "lowest_plasma_frequency_eV": 3.83, "highest_plasma_frequency_eV": 6.28, "resistivity_times_mean_free_path_along_best_axis_1e-16_ohm_m2": 10.1, "resistivity_times_mean_free_path_along_worst_axis_1e-16_ohm_m2": 24.1}, "ground_state": {"method": "r²SCAN", "program": "dft", "energy_above_hull_meV_per_atom": 99, "magnetic_order": "none"}, "notes_on_the_results": {"notes": ["The plasma frequency is 6.28 eV along a, 4.85 along c and 3.83 along b, with a root mean square of 5.09. On their own k-mesh, these sums have 0.33 states per eV and atom at the Fermi level.", "The resistivity times λ is 10.1 × 10⁻¹⁶ Ω m² along a, 17.1 along c and 24.1 along b, with a harmonic mean of 15.1."]}, "run_times": {"this_property": ["r²SCAN single point with band energies, 5 runs (12 atoms, 200 k-points): from 11 s (bands at 80 k-points) to 26 s (bands at 320 k-points) on 16 vCPUs (AMD EPYC), summing to 88 s.", "BoltzTraP2, band interpolation and Boltzmann transport, 3 runs (12 atoms, 7 bands): from 6 s (80 irreducible k-points) to 8 s (186 irreducible k-points) on 4 vCPUs (Intel Xeon), summing to 21 s.", "Together these used 25 vCPU-minutes."]}}